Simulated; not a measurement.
{"formula": "BaNdGaO4", "space_group": "P2_12_12_1", "property": "point defect", "of": {"defect": "V on Ga's site"}, "method": {"name": "HSE06 supercell at one k-point, with the atoms held where r²SCAN left them after a search in PBEsol, and corrected for its size", "program": "VASP 6.6.1, with our DFT code for the band gap and the permittivities, and pydefect 0.10.1 for the correction", "known_error": "Twelve levels of V to Ni in five semiconductors, none an oxide or halide, lay 0.2 eV too near the valence band on average and up to 0.75."}, "notes": ["Charges from +2 to −4 were calculated, in a supercell of 112 atoms whose images lie 12.2 Å apart. There, at one mean-value k-point, away from Γ, VASP relaxed 42 defect structures with PBEsol, and then, with r²SCAN, the best at each charge that the defect held. A relaxation stops, often at its first step in the second functional, once it is predicted to gain under 4 meV more in the first or 8 meV in the second, and that gain is counted. One that runs out of steps may have up to 50 meV left. The size correction (after Kumagai and Oba) uses a static permittivity of 17.2 to 19.2 by axis.", "Where V has a partly filled d or f shell, its levels are less sure, since its structures and spins come from semilocal functionals, and a hybrid too can misplace such a shell.", "Only the nearest neighbours are listed, so longer bonds may be left out.", "The remaining notes are on the crystal's structure and ground state.", "Nd is calculated as trivalent, with its 4f electrons held in the core, so their moment and levels are left out. Its PAW file is pslibrary's, regenerated with an added f projector that was set by agreement with VASP.", "The gap in r²SCAN is usually too narrow, but the 4f levels that are left out, above all Pr's and Tb's, can really lie inside a wide gap, and make the real one narrower still."], "caution": "Some of these results are doubtful; see the notes after them.", "values": {"host_band_gap_eV": 5.47, "stable_charges": [2, 1, 0, -2, -3], "transition_levels": [{"charges": "+2/+1", "above_valence_band_eV": 2.37, "below_conduction_band_eV": 3.11}, {"charges": "+1/0", "above_valence_band_eV": 3.36, "below_conduction_band_eV": 2.11}, {"charges": "0/-2", "above_valence_band_eV": 4.62, "below_conduction_band_eV": 0.86}, {"charges": "-2/-3", "above_valence_band_eV": 4.65, "below_conduction_band_eV": 0.83}]}, "structure": {"cell": {"a": 5.861, "b": 7.113, "c": 9.942}, "sites": [["Ba", "4a", 0.0058, 0.0797, 0.4211], ["Nd", "4a", 0.0136, 0.2476, 0.7996], ["Ga", "4a", 0.0134, 0.5347, 0.4172], ["O", "4a", 0.0009, 0.9017, 0.9227], ["O", "4a", 0.1648, 0.7504, 0.4707], ["O", "4a", 0.2436, 0.4469, 0.3036], ["O", "4a", 0.2445, 0.9859, 0.183]], "relaxed_in": "r²SCAN", "starting_structure": "a measured one from the Crystallography Open Database"}, "ground_state": {"method": "r²SCAN", "program": "our DFT code", "energy_above_hull_meV_per_atom": 0, "magnetic_order_without_4f_moments": "none"}, "notes_on_the_results": {"notes": ["VASP then ran HSE06 on seven of the defect's structures and on the perfect cell, with the atoms held. Those are the states that were stable in r²SCAN or might become so, with any other spin that lay lowest in PBEsol but that neither of the two could hold, and the hybrid hasn't tested any other charge. The valence-band top is the perfect cell's highest level, moved by r²SCAN's step from its k-point to the true top, and the gap of 5.5 eV is HSE06's by our DFT code. The 4f electrons of Nd are held in the core, so any band edge, level or trapping that they would bring is left out.", "As the Fermi level rises through the gap, the defect's charge goes from +2 to +1, then 0, then −2, then −3. (+2/+1) lies 2.37 eV above the valence-band top and 3.11 eV below the conduction-band bottom. (+1/0) lies 3.36 eV above the valence-band top and 2.11 eV below the conduction-band bottom. (0/−2) lies 4.62 eV above the valence-band top and 0.86 eV below the conduction-band bottom. It takes more than one electron at once (negative U), and there the charge −1 lies 0.62 eV higher. (−2/−3) lies 4.65 eV above the valence-band top and 0.83 eV below the conduction-band bottom.", "Counting from the valence-band top, the study from r²SCAN's energies, in the same gap, has (+2/+1) at 2.76 eV; (+1/0) at 3.65 eV; (0/−2) at 4.53 eV; (−2/−3) at 4.66 eV; (−3/−4) at 5.28 eV.", "At a charge of +2, it has 4 O at 1.73 Å, where Ga had 4 O at 1.85 Å. At a charge of +1, with one unpaired electron and 92% of the atoms' spin on one V, it has 4 O at 1.80 Å, where Ga had 4 O at 1.85 Å. At a charge of 0, with two unpaired electrons and 97% of the atoms' spin on one V, it has 4 O at 1.86 to 1.93 Å, where Ga had 4 O at 1.85 Å. At a charge of −2, with two unpaired electrons and 97% of the atoms' spin on one V, it has 4 O at 1.87 to 1.94 Å, where Ga had 4 O at 1.85 Å, and one O atom has moved 0.9 Å away from the defect's site. At a charge of −3, with three unpaired electrons and 93% of the atoms' spin on one V, it has 5 O at 1.93 to 2.32 Å, where Ga had 4 O at 1.85 Å, and lies 0.3 Å off the site, and one O atom has moved 1.0 Å away from the defect's site.", "At a charge of +2, HSE06 leaves a force of 1.0 eV/Å, net of any in the perfect cell, on an atom, so that state might gain up to some tenths of an eV by relaxing.", "In the study in r²SCAN, the last electron at a charge of −2 and −3 is bound hardly more deeply, if at all, than one that traps itself in the perfect crystal, which gains 0.83 eV with its self-interaction avoided. So it may belong or pass to the host, and those charges may not be stable. HSE06 often makes so wide a gap too narrow, by a few tenths of an eV or, in the widest, by over 2 eV, so levels may lie further from one edge or both than is given, and one just inside the true gap may be missed."]}, "run_times": {"this_property": ["Our DFT code, r²SCAN single point (28 atoms, 24 k-points): 18 s on 4 vCPUs (AMD EPYC).", "Our DFT code, HSE06 single point with band energies (28 atoms, 18 k-points, bands at 2 k-points): 4.8 min on 16 vCPUs (Intel Xeon).", "Our DFT code, r²SCAN single point with band energies (28 atoms, 60 k-points, bands at 4 k-points): 39 s on 4 vCPUs (AMD EPYC).", "Our DFT code, r²SCAN DFPT Γ-point phonons, permittivity and Born charges with their ground state (28 atoms, 24 k-points, 96-point k-mesh for the field's response in a reduced basis): 17 min on 16 vCPUs (AMD EPYC).", "pydefect, finite-size charge corrections, 51 runs: 2 to 4 s each on 4 vCPUs, summing to 2.6 min.", "Its runs, timed or not, include those on the perfect crystal, and the semilocal search for the defect's structures."]}}